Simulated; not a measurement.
{"formula": "RbTl2AgBr4", "space_group": "Cmcm", "property": "Bader charges", "method": {"name": "r²SCAN+rVV10, with Bader's analysis of the density", "program": "our DFT code", "known_error": "In our tests on over 100 crystals, our DFT code's and VASP's mean charges of an element differed by 0.01 e in the median, and by about 0.3 e at most, in perchlorates, where our DFT code's match a calculation with all the electrons."}, "notes": ["Sites are numbered by element in the order of the structure's list, and are given only where an element's atoms differ by 0.05 e or more.", "A Bader charge is not an oxidation state: in a salt it's usually smaller, and in an alloy it also counts how the atoms share the space.", "Our own script averages the atoms' charges, and gives any maximum of the density on a bond between two like atoms of a non-metal or metalloid to those atoms.", "The values leave out spin–orbit coupling.", "The remaining notes are on the crystal's structure and ground state.", "r²SCAN+rVV10 puts Cu's and Ag's filled d levels too high, so such a compound's gap is typically 1 to 2 eV too narrow, and can close.", "With spin–orbit coupling a gap in r²SCAN+rVV10 is usually too narrow, so it needn't be nearer the real one than the gap without."], "structure": {"cell": {"a": 4.497, "b": 15.327, "c": 16.17}, "sites": [["Rb", "4c", 0, 0.1077, 0.25], ["Tl", "8f", 0, 0.3645, 0.0544], ["Ag", "4c", 0, 0.8379, 0.25], ["Br", "4a", 0, 0, 0], ["Br", "4c", 0, 0.4378, 0.25], ["Br", "8f", 0, 0.2818, 0.6277]], "relaxed_in": "r²SCAN+rVV10", "starting_structure": "a calculated one from the Alexandria database"}, "values": {"mean_charges_e": {"Rb": 0.85, "Tl": 0.67, "Ag": 0.45, "Br": -0.66}, "charges_of_unlike_sites_e": {"Br1": -0.68, "Br2": -0.62, "Br3": -0.67}, "mean_basin_volumes_Å3": {"Rb": 29.8, "Tl": 31.9, "Ag": 23.8, "Br": 40.2}}, "ground_state": {"method": "r²SCAN+rVV10", "program": "our DFT code", "energy_above_hull_meV_per_atom": 42, "magnetic_order": "none"}, "run_times": {"this_property": ["Our DFT code, r²SCAN+rVV10 single point with Bader charges (16 atoms, 80 k-points): 21 s on 16 vCPUs (Intel Xeon)."]}}